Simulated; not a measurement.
{"formula": "GeSi3", "space_group": "P-4m2", "property": "self-trapping of a carrier as a small polaron", "of": {"carrier": "electron"}, "method": {"name": "r²SCAN supercell at one k-point, searched from several distortions in PBEsol, with the carrier's self-interaction avoided by taking its energy from an orbital of the distorted, neutral cell and its forces from a run with a twentieth of it", "program": "VASP 6.6.1, with our DFT code for the permittivities", "known_error": "In 34 cases in oxides and halides, of which only three were free holes, it agreed with measurement on whether a carrier traps itself."}, "notes": ["A starting distortion around a single atom was calculated for Si, and for no other element."], "structure": {"cell": {"a": 3.885, "c": 5.493}, "sites": [["Ge", "1a", 0, 0, 0], ["Si", "1c", 0.5, 0.5, 0.5], ["Si", "2g", 0, 0.5, 0.2549]], "relaxed_in": "r²SCAN", "starting_structure": "an ordered model of a disordered alloy, made by putting other elements into a structure from the Materials Project or the Crystallography Open Database and relaxing it with the learned potential PET-OMat"}, "values": {"trapping_energy_eV": 0.0}, "ground_state": {"method": "r²SCAN", "program": "our DFT code", "energy_above_hull_meV_per_atom": 8, "magnetic_order": "none"}, "notes_on_the_results": {"notes": ["The supercell has 48 atoms, and its images lie 10.3 Å apart. In that cell, at one mean-value k-point, away from Γ, VASP relaxed two starting distortions with PBEsol, in which none bound the electron, and then the likeliest of them with r²SCAN. In r²SCAN, at that k-point, the undistorted cell's lowest empty orbital is 52% on Ge and 48% on Si, counting only what lies within spheres about the atoms, which would miss much of it if it is s-like.", "No self-trapped electron was found. From the likeliest starting structure it spread too far to count as localised in both functionals, even when the forces that it exerts on the atoms were artificially increased. So the trapping energy is given as 0. A large polaron, wider than the cell, isn't ruled out.", "The remaining notes are on the crystal's structure and ground state.", "At its size, the gap in r²SCAN is typically 20 to 40% too narrow, by our tests, and can be under half the real one."]}, "run_times": {"this_property": ["Our DFT code, r²SCAN single point (4 atoms, 108 k-points): 3 s on 4 vCPUs (AMD EPYC).", "Our DFT code, r²SCAN DFPT Γ-point phonons, permittivity and Born charges with their ground state (4 atoms, 256 k-points, 1,372-point k-mesh for the density and further k-points of its own for the field's response): 28 s on 4 vCPUs (AMD EPYC)."]}}